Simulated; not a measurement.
{"formula": "CuGaTe2", "space_group": "I-42d", "property": "point defect", "of": {"defect": "interstitial Cu"}, "method": {"name": "r²SCAN+rVV10 supercell at one k-point, searched from several starting structures in PBEsol, corrected for its size, and set against HSE06's band edges", "program": "VASP 6.6.1, with our DFT code for the band edges and the permittivity, and pydefect 0.10.1 for the correction", "known_error": "This sort of defect wasn't checked systematically, but donors' levels deeper than 0.1 eV were 0.4 eV from measured ones on average, and anion vacancies' 0.6 eV; formation energies were 0.5 eV off for Schottky and Frenkel pairs, nearly all in halides, and a like calculation of neutral oxygen vacancies was 0.8 eV off."}, "notes": ["Charges from +3 to −3 were calculated, in a supercell of 48 atoms whose images lie 11.2 Å apart. There, at one mean-value k-point, away from Γ, VASP relaxed 16 defect structures with PBEsol, and then, with r²SCAN+rVV10, the best at each charge that the defect held. A relaxation stops, often at its first step in the second functional, once it is predicted to gain under 4 meV more in the first or 8 meV in the second, and that gain is counted. One that runs out of steps may have up to 50 meV left. The size correction (after Kumagai and Oba) uses a static permittivity of 13.0 to 13.7 by axis.", "Where Cu has a partly filled d or f shell, its levels are less sure, since r²SCAN misplaces such a shell.", "The remaining notes are on the crystal's structure and ground state.", "r²SCAN+rVV10 puts Cu's and Ag's filled d levels too high, so such a compound's gap is typically 0.6 to 1.1 eV too narrow, and can close.", "With spin–orbit coupling a gap in r²SCAN+rVV10 is usually too narrow, so it needn't be nearer the real one than the gap without."], "caution": "The crystal's structure or ground state is in some doubt; see the notes after the results.", "structure": {"cell": {"a": 5.998, "c": 11.964}, "sites": [["Cu", "4a", 0, 0, 0], ["Ga", "4b", 0, 0, 0.5], ["Te", "8d", 0.2383, 0.25, 0.125]], "relaxed_in": "r²SCAN+rVV10", "starting_structure": "a calculated one from the Materials Project"}, "values": {"host_band_gap_eV": 1.39, "stable_charges": [1, 0, -1], "transition_levels": [{"charges": "+1/0", "above_valence_band_eV": 1.22, "below_conduction_band_eV": 0.17}, {"charges": "0/-1", "above_valence_band_eV": 1.23, "below_conduction_band_eV": 0.16}], "formation_energy_with_fermi_level_at_valence_band_top_eV": {"+1": 0.83, "0": 2.05, "-1": 3.28, "-2": 5.19, "-3": 6.86}, "formation_energy_with_fermi_level_in_mid_gap_eV": 1.52, "growth_for_these_energies": {"favours_the_defect": "most", "chemical_potentials_from_elements_at_0_K_eV": {"Cu": 0.0}, "in_equilibrium_with": ["elemental Cu"]}, "opposite_growth": {"chemical_potentials_from_elements_at_0_K_eV": {"Cu": -0.29}, "in_equilibrium_with": ["solid CuGa₅Te₈ (structure by analogy)", "solid Ga₂Te₅ from the Materials Project"], "adds_to_formation_energy_eV": 0.29}, "unpaired_electrons": {"+1": 0, "0": 1, "-1": 0}, "capture_of_a_carrier": {"charge_before": 0, "captures": "hole", "zero_phonon_line_eV": 1.22, "relaxation_energy_eV": 0.28, "mean_phonon_energy_meV": 14, "huang_rhys_factor": 20.0, "classical_barrier_to_nonradiative_capture_eV": 0.79, "emission_peak_if_radiative_eV": 0.94, "emission_width_at_300_K_eV": 0.29}}, "ground_state": {"method": "r²SCAN+rVV10", "program": "our DFT code", "energy_above_hull_meV_per_atom": 0, "magnetic_order": "none"}, "notes_on_the_results": {"notes": ["Aligned by the mean electrostatic potential, HSE06's valence-band top lies 0.40 eV below r²SCAN+rVV10's, and its conduction-band bottom 0.21 eV above r²SCAN+rVV10's, whose gap is 0.78 eV with the supercell's settings. These values leave out spin–orbit coupling, which narrows the ground state's gap by 0.19 eV. Unless it is said below, a deep level stays put while those edges move, so its depth changes by that edge's shift.", "At a charge of +1, it has 2 Cu at 2.45 to 2.50 Å, 2 Ga at 2.68 to 2.83 Å and 2 Te at 2.86 Å. At a charge of 0, with one unpaired electron and 47% of the atoms' spin on one Cu, two Te and one Ga, it has 2 Cu at 2.48 to 2.51 Å, 2 Ga at 2.59 Å and 3 Te at 2.79 to 2.93 Å. At a charge of −1, it has 2 Ga at 2.39 to 2.41 Å, 2 Cu at 2.46 to 2.51 Å and 1 Te at 2.69 Å.", "At a charge of −3 it or the atoms near it can rearrange, but the best such structure that was found misses being stable by 0.79 eV where it comes nearest: it has 2 Ga at 2.36 to 2.52 Å, 1 Cu at 2.50 Å and 3 Te at 2.59 to 2.73 Å, and one Te atom has moved 0.8 Å towards it.", "At a charge of 0 the defect can capture a hole from the valence-band top, which frees 1.22 eV. The atoms then move, by 6.3 amu^½ Å in mass-weighted distance, and give 0.28 eV to phonons, so the emission peaks at 0.94 eV. By the forces that set off that motion, the phonons' mean energy is 14 meV, and so the Huang–Rhys factor is 20. That makes the band 0.15 eV wide at half its height in the cold, and 0.29 eV at 300 K. The two states' parabolas cross 0.79 eV up, which is the classical barrier to capture without light. Any error in HSE06's gap passes into these energies. Stiff modes rule the phonons' mean energy, so the Huang–Rhys factor is a lower bound. In our tests in GaN, this method's emission peaks were 0.15 to 0.9 eV too low.", "At a charge of −2, where it isn't stable, the last carriers may be the band's own, which only so small a cell holds near the defect. The level (0/−1) lies inside r²SCAN's own conduction band, and would leave the gap if it moved with that edge to HSE06's. The charge 0 is stable by only 0.01 eV, which is within this method's error, so it may not be stable at all. Each charge's spin was chosen in PBEsol, at a k-point that splits degenerate levels, so a higher one may be the true one. Only its likeliest places were calculated, so a lower one may have been missed. Only the nearest neighbours are listed, so longer bonds may be left out.", "The remaining notes are on the crystal's structure and ground state.", "Learned potentials relaxed some other structures of this formula and put them higher, and DFT didn't calculate them, so one may still be lower."]}, "run_times": {"this_property": ["Our DFT code, r²SCAN single point, 2 runs (8 atoms): 7 s (75 k-points) and 12 s (200 k-points) on 4 vCPUs (AMD EPYC).", "Our DFT code, r²SCAN single point with band energies, 3 runs (8 atoms): from 9 s (147 k-points, bands at 3 k-points) to 21 s (147 k-points, bands at 70 k-points) on 4 vCPUs (AMD EPYC), summing to 39 s.", "Our DFT code, HSE06 single point with band energies (8 atoms, 75 k-points, bands at 2 k-points): 49 s on 16 vCPUs (AMD EPYC).", "Our DFT code, r²SCAN DFPT Γ-point phonons, permittivity and Born charges with their ground state (8 atoms, 147 k-points, further k-points of its own for the field's response): 54 s on 16 vCPUs (AMD EPYC).", "pydefect, finite-size charge corrections, 20 runs: 2 to 3 s each on 4 vCPUs, summing to 44 s.", "Its runs, timed or not, include those on the perfect crystal, and any on an element, but not those behind its hull of competing phases."]}}